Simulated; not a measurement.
{"formula": "Ti5AuIn4", "space_group": "P4/mmm", "property": "Mössbauer parameters", "of": {"nucleus": "197Au"}, "method": {"name": "r²SCAN", "program": "dft", "known_error": "Those of linear gold(I) were 11 to 38% too small, and those of square-planar gold(III) up to 1.9 mm/s off, most of all where the measured one is near zero. These runs use the DFT code's usual PAW data, as the ground state did."}, "notes": ["The hyperfine field rests on the calculated magnetic order, leaves out its orbital and dipolar parts, which can be as large, and isn't given as a value. It has hardly been tested at this nucleus, and may be several times off.", "Spin–orbit coupling is left out, which can move the gradients at and beside Au and In. In our tests it moved some heavy elements' by next to nothing, and Bi's in Bi₂Se₃ by over half.", "The gradients are those of the magnetic state, whose order, uneven filling of the orbitals or slight distortion can give a site a gradient or an asymmetry that the structure's symmetry forbids.", "The line was fitted to shifts from −1.47 to +2.45 mm/s, so one outside that range may be further off.", "The remaining notes are on the crystal's structure and ground state.", "r²SCAN can give a metal moments that are too large, or that the real one lacks, and can choose the wrong order."], "caution": "The crystal's structure or ground state is in some doubt; see the notes after the results.", "values": {"sites": {"Au": {"isomer_shift_mm_per_s": null, "quadrupole_splitting_mm_per_s": -2.12, "Vzz_1e21_V_per_m2": -20.0, "asymmetry": 0, "Vzz_axis": "along c", "contact_hyperfine_field_T": null}}}, "structure": {"cell": {"a": 2.975, "c": 21.036}, "sites": [["Ti", "1a", 0, 0, 0], ["Ti", "2g", 0, 0, 0.2034], ["Ti", "2g", 0, 0, 0.4091], ["Au", "1d", 0.5, 0.5, 0.5], ["In", "2h", 0.5, 0.5, 0.1018], ["In", "2h", 0.5, 0.5, 0.3054]], "relaxed_in": "r²SCAN", "starting_structure": "a calculated one from the Alexandria database"}, "ground_state": {"method": "r²SCAN", "program": "dft", "energy_above_hull_meV_per_atom": 18, "magnetic_order": "antiferromagnetic", "kind_of_order_is_decided_in_this_method": false}, "notes_on_the_results": {"notes": ["The parameters are for atoms at rest. Velocities are for the γ ray of 77.3 keV. The splitting has the sign of eQVzz, for the ground level's tabulated quadrupole moment Q of +547 mb (Stone, IAEA, INDC(NDS)-0833, 2021).", "At Au the isomer shift comes out as +4.61 mm/s.", "At Au the calculation gives a contact hyperfine field of zero.", "By Löwdin's projections in the DFT code, Au's d orbitals hold 9.56 electrons, and dxy + dx²−y² − (dxz + dyz)/2 − dz² is +0.04, with z along the axis of Vzz. These counts move charge from anions to cations, so they compare only between sites with like neighbours, and to about 0.03 electron. A positive imbalance makes Vzz more positive, but uneven p orbitals, which aren't counted, often outweigh it.", "The isomer shift is against a source in Pt, from the density at the nucleus by a straight line that is fitted to the measured shifts of 12 sites. It misses those by nearly a fifth of their range, so the shift isn't given as a value.", "The remaining notes are on the crystal's structure and ground state.", "The magnetic order is undecided, since the lowest states are too close to rank with confidence."]}, "run_times": {"this_property": ["r²SCAN single point with electric field gradients (20 atoms, 484 k-points, spin-polarised): 2.9 min on 16 vCPUs (Intel Xeon).", "r²SCAN single point with electric field gradients on a coarser k-mesh as a check (20 atoms, 288 k-points, spin-polarised): 12 min on 4 vCPUs (Intel Xeon).", "r²SCAN single point (20 atoms, 288 k-points, spin-polarised): 97 s on 16 vCPUs (AMD EPYC).", "Together these used 2.0 vCPU-hours."]}}